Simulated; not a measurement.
{"formula": "Er2Mo3O10(SeO3)2·H2O", "space_group": "P2_1/m", "property": "elastic stiffness", "method": {"name": "r²SCAN, from the stresses under strains of about 1% with the atoms relaxed, at 0 K", "program": "our DFT code", "known_error": "In our tests of r²SCAN on semiconductors and insulators without moments, the bulk modulus was typically 6% from the measured one (167 crystals), and the shear modulus 4%, mostly too high (57)."}, "notes": ["The constants are the independent ones, in Voigt's notation, with x along a and y in the plane of a and b.", "The first three moduli are a polycrystal's, as Hill's means of Reuss's and Voigt's bounds, and they give the sound speeds and the Debye temperature. The hydrostatic bulk modulus is a single crystal's, in the limit of zero pressure. The minimum conductivity is Cahill's estimate of what vibrations alone would carry in the same solid fully disordered, at high temperature, and isn't the crystal's.", "An elastically stable crystal can still have unstable vibrations.", "With 4f held in the core, any softening from those electrons' order or their response to a strain is left out. In our tests on 19 such crystals of trivalent lanthanides, eight of them elements, the bulk modulus was typically 4% from the measured one.", "The remaining notes are on the crystal's structure and ground state.", "Er is calculated as trivalent, with its 4f electrons held in the core, so their moment and levels are left out. Its PAW file is pslibrary's, regenerated with an added f projector that was set by agreement with VASP.", "The gap in r²SCAN is typically 20 to 30% too narrow, by our tests."], "values": {"bulk_modulus_GPa": 80.1, "shear_modulus_GPa": 40.7, "young_modulus_GPa": 104, "poisson_ratio": 0.28, "elastically_stable": true, "elastic_constants_GPa": {"C11": 138, "C12": 50.5, "C13": 40.4, "C22": 212, "C23": 41.7, "C33": 125, "C44": 30.9, "C55": 39.9, "C66": 29.1, "C15": 3.9, "C25": 2.5, "C35": -2.7, "C46": 1.8}, "density_g_per_cm3": 5.23, "hydrostatic_bulk_modulus_GPa": 78.0, "bulk_modulus_bounds_GPa": [78.0, 82.2], "shear_modulus_bounds_GPa": [38.6, 42.8], "universal_anisotropy_index": 0.6, "bulk_over_shear_modulus": 1.97, "young_moduli_along_x_y_z_GPa": [118, 187, 109], "linear_compressibilities_along_x_y_z_per_TPa": [4.67, 2.49, 5.66], "longitudinal_sound_speed_km_per_s": 5.07, "transverse_sound_speed_km_per_s": 2.79, "mean_sound_speed_km_per_s": 3.11, "debye_temperature_K": 395, "minimum_lattice_thermal_conductivity_W_per_m_K": 1.1}, "structure": {"cell": {"a": 6.721, "b": 7.171, "c": 14.084, "beta": 99.53}, "sites": [["Er", "2e", 0.116, 0.25, 0.039], ["Er", "2e", 0.7551, 0.25, 0.6232], ["Mo", "2e", 0.6321, 0.25, 0.1668], ["Mo", "4f", 0.2905, 0.0042, 0.6365], ["H", "4f", 0.2509, 0.1431, 0.8559], ["Se", "2e", 0.2412, 0.25, 0.3082], ["Se", "2e", 0.7087, 0.25, 0.8837], ["O", "2e", 0.1995, 0.25, 0.8877], ["O", "2e", 0.2993, 0.25, 0.1963], ["O", "2e", 0.4097, 0.25, 0.6295], ["O", "2e", 0.4761, 0.25, 0.0552], ["O", "2e", 0.7302, 0.25, 0.3238], ["O", "2e", 0.788, 0.25, 0.7767], ["O", "2e", 0.8744, 0.25, 0.1373], ["O", "4f", 0.0471, 0.0741, 0.6433], ["O", "4f", 0.1494, 0.573, 0.0549], ["O", "4f", 0.2675, 0.5675, 0.5177], ["O", "4f", 0.3794, 0.0604, 0.356], ["O", "4f", 0.3769, 0.5048, 0.7859]], "relaxed_in": "r²SCAN", "starting_structure": "a measured one from the Crystallography Open Database"}, "ground_state": {"method": "r²SCAN", "program": "our DFT code", "energy_above_hull_meV_per_atom": 0, "magnetic_order_without_4f_moments": "none"}, "run_times": {"this_property": ["Our DFT code, r²SCAN relaxation in a fixed cell for the elastic constants, 9 runs (52 atoms, 32 k-points): from 49 s (8 steps) to 2.7 min (9 steps) on 16 vCPUs, summing to 13 min."]}}